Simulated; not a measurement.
{"film": "amorphous InGaZnO₄ (cooled at 270 K/ps)", "defect": "one H in an oxygen vacancy", "method": "Plane-wave PAW DFT in VASP 6.6.1, with the potentials In_d, Ga_d_GW, Zn, O and H, at 450 eV, in a periodic amorphous cell of about 72 metal atoms, made self-consistent at the one k-point (¼, ¼, ¼). Each run begins with a rough one in PBEsol, which in a charged cell gives a BRMIX warning, as it starts from neutral atoms. Every run is a single point at a structure that r²SCAN relaxed in our DFT code, in a cell that a learned potential had quenched. A defect's structure is a minimum from a search about one site. It needn't be the lowest there, nor its charge the stable one. The cell has one defect for about 100 O, and a uniform background cancels any charge. Its O are matched to the perfect film's by the least movement, which also names any vacant site, and a distance from the defect is from the nearest of that site and its H. r²SCAN and LAK are meta-GGAs, and HSE06 is a screened hybrid. A shift is a core electron's binding energy, as XPS sees it, less its element's mean in the perfect cell. An initial-state shift has no hole, and is that of the depth of r²SCAN's 1s level, for the metals too. A shift with the hole comes from the cost in total energy of taking an electron from one atom's O 1s, In 3d, Ga 2p or Zn 2p shell and out of the cell, while the valence electrons relax, without spin, and the atoms and the other core electrons are held. That cost less the 1s level's depth is set against its mean over eight O, or two atoms of that metal, drawn at random from the perfect cell, and the difference is added to the initial-state shift. A defect's cell is aligned with the perfect one on the levels of the half of the atoms that lie furthest from the defect. The atoms described are any hydroxyl's O, the nearest metal to any H on metal and, where electrons are trapped, the nearby metal or pair of metals whose spheres gain most s electrons in r²SCAN. Beside an H, those must also match the metals that hold the electrons in our DFT code. If that leaves no O or no metal, the most changed one is added, which is that within 4 Å whose 1s level the defect moves most, up or down. In, Ga and Zn count as bonded to O within 2.65, 2.35 and 2.5 Å, and to H within 2.45, 2.2 and 2.25, and H to O within 1.3.", "film's_making": "The film is modelled by 8 cubic, periodic and stoichiometric cells of 168 atoms, with no surface and no hydrogen of their own. A learned potential cooled each from a melt, at 270 K/ps from 1,900 to 700 K, at no pressure. r²SCAN relaxed the cells to zero pressure, though a cube keeps a shear stress of about 1 GPa, and aged them: it put a vacancy (neutral, and +2) or a proton at each O, or a hydride beside each metal atom, relaxed, undid that and relaxed again, and kept any form that was over 0.04 eV lower with no O–O or metal–metal bond. A wider search can still find lower ones. A sputtered or ALD film isn't made so, and its structure may differ.", "known_errors": "An initial-state shift can have the wrong sign beside a defect: in our first 450 or so defects, r²SCAN's hole added 0.4 to 1.0 eV at a hydroxyl, and took 0.3 to 1.0 eV from a metal with trapped electrons, 0.2 ± 0.1 from a hydride's metal and 0.1 ± 0.2 from an O beside a vacancy. Beside a charged defect that was alone, with no free carriers, the shifts would be roughly 0.2 eV higher for each positive charge and lower for each negative one, which can be 100% of them, and that isn't added. The few drawn atoms leave the zero of the shifts with a hole unsure by about 0.04 eV, or 8% of a shift of 0.5 eV. In five defects' cells, a cutoff of 600 eV or four k-points moved r²SCAN's shifts by at most 0.01 eV, or 2% of their mean size. Between gases, such shifts were within about 5% of those of PySCF with all electrons, though each metal had only two or three gases. No larger cell was tried, and no second code has repeated a film.", "lab_check": "Against hydroxyls' measured O 1s shifts in eight crystalline hydroxides and oxyhydroxides, r²SCAN's were 14% (0.16 eV) off on average, mostly too small, which passes our bar of 25%. LAK's and HSE06's were 12% off. In amorphous InGaZnO₄, ZnGa₂O₄ and ZnAl₂O₄, seven separations of O 1s from a metal's line, less the same in that metal's own oxide, were 92% (0.23 eV) off in r²SCAN, which misses that bar, though the sources themselves scatter by 0.1 to 0.3 eV. The shifts of metal–metal bonds in GaSe and InSe had the right sign and were 33% too small, but are too few for a test. No shift at a vacancy or a hydride was checked.", "series": "XPS shifts: single H atoms in oxygen vacancies in amorphous InGaZnO₄ (cooled at 270 K/ps)", "cell": {"name": "cell 6, site 118", "atoms_with_no_defect": "In24 Ga24 Zn24 O96", "side_Å": 12.91, "film's_density_g/cm³": 5.75}, "charge": "−1", "hydrogen_is": "H on metal", "metals_about_the_vacant_site_in_the_perfect_film": "In2Ga", "atoms_within_4_Å_of_the_defect_or_described_below,_by_their_numbers_in_this_cell,_xyz_in_Å": "the vacant site: -2.10 3.22 -1.07; H 167: 0.00 0.00 0.00; Ga 27: 1.01 0.63 0.92; Zn 55: -2.66 4.81 -1.43; In 17: -0.16 3.43 -0.48; O 92: -0.92 -1.91 -0.73; O 121: -1.46 4.39 -2.97; In 3: -1.97 2.45 -3.48; In 19: -1.63 -0.38 -1.95; O 163: -0.62 1.40 -2.15; O 96: -3.83 4.73 0.18; O 106: 0.80 0.23 2.79; O 126: 1.20 2.48 0.99; Zn 63: -4.29 2.99 0.95; O 144: -2.64 2.22 1.72; O 122: -3.27 0.96 -2.72; O 90: 2.85 0.27 1.04; O 159: -3.15 -0.21 -0.13; O 148: 1.60 -2.50 1.17; O 82: 2.30 -0.06 -2.24; O 136: -4.16 5.03 -2.79; O 72: -2.16 -0.83 2.32; In 18: -2.40 -2.19 0.71; Zn 70: 3.25 -0.55 -0.67; Zn 61: 1.31 1.61 -2.73; O 146: 1.19 3.42 -2.15; O 155: -5.23 1.90 -0.31; Ga 45: -4.40 0.61 -1.28; Ga 31: -3.19 0.50 1.64; O 93: -2.09 -6.06 -1.23; O 165: 0.30 5.30 0.82; Zn 66: 1.23 -1.36 -3.23; Zn 68: -0.23 -6.42 -0.59; In 6: 2.40 -1.30 2.68; In 16: -0.06 -3.57 -1.50; O 154: -3.64 2.94 -4.66; Zn 57: -3.31 5.35 2.03; In 7: 0.49 4.76 -3.62", "about_this_form": ["In r²SCAN this form's highest filled level lies over the conduction edge or within 0.3 eV of it, so in a larger cell the band may take its electrons.", "Its H is bonded as at charge +1, and metals nearby trap the two further electrons. Except in Ga-rich films with no In, such forms nearly always lie over their site's form at +1 in HSE06, even with the Fermi level at the conduction edge."], "atoms": [{"line": "O 1s of atom 146", "is": "the most changed O within 4 Å", "neighbours_(and_how_many_O_each_metal_has)": "Zn at 1.91 Å (4 O), In at 2.11 Å (5 O), In at 2.15 Å (3 O)", "from_the_defect_Å": 3.48, "in_the_perfect_film": "Zn at 1.88 Å (3 O), In at 2.18 Å (5 O), In at 2.33 Å (6 O), In at 2.33 Å (6 O)", "moved_from_there_Å": 1.13, "initial-state_shift_in_r²SCAN_eV": -0.95, "of_which_the_change_from_the_perfect_film_eV": -1.38, "shift_with_the_hole_eV": {"r²SCAN": -1.43, "LAK": -1.46, "HSE06": -1.56}}, {"line": "Ga 2p of atom 27", "is": "the nearest metal to an H on metal", "neighbours": "O at 1.87, 1.87 and 1.91 Å; H at 1.51 Å; nearest metal In at 2.96 Å", "from_the_defect_Å": 1.51, "in_the_perfect_film": "O at 1.82, 1.85, 1.90 and 1.91 Å; nearest metal In at 3.04 Å", "moved_from_there_Å": 0.22, "initial-state_shift_in_r²SCAN_eV": 0.01, "of_which_the_change_from_the_perfect_film_eV": -0.36, "shift_with_the_hole_eV": {"r²SCAN": -0.16, "LAK": -0.2, "HSE06": -0.24}}, {"line": "In 3d of atom 17", "is": "a metal with a share of the trapped electrons", "neighbours": "O at 2.15, 2.22 and 2.33 Å; nearest metal Zn at 3.01 Å", "from_the_defect_Å": 2.03, "in_the_perfect_film": "O at 2.07, 2.11, 2.18, 2.22 and 2.32 Å; nearest metal Ga at 3.04 Å", "moved_from_there_Å": 0.22, "s_electrons_gained_in_r²SCAN": 0.2, "initial-state_shift_in_r²SCAN_eV": -0.03, "of_which_the_change_from_the_perfect_film_eV": -0.6, "shift_with_the_hole_eV": {"r²SCAN": -0.99, "LAK": -1.0, "HSE06": -1.2}}], "other_atoms_within_4_Å": {"columns": "the atom (and its neighbours), its distance from the defect in Å, its initial-state shift in r²SCAN, and the change in that from the perfect film, in eV", "rows": ["Zn 55 (4 O, was 5 O) 1.73 0.43 0.80", "O 92 (In3) 2.24 -0.10 -0.08", "O 121 (In2Zn, was In2Zn2) 2.32 -0.32 0.25", "In 3 (5 O, was 6 O) 2.54 -0.36 -0.43", "In 19 (6 O) 2.57 -0.07 -0.20", "O 163 (In2Zn, was In2Ga) 2.59 -0.49 -0.70", "O 96 (Zn4) 2.61 0.25 0.40", "O 106 (In3Ga) 2.91 0.36 -0.26", "O 126 (In3Ga) 2.93 0.22 -0.16", "Zn 63 (4 O) 2.99 0.04 0.31", "O 144 (Ga2Zn) 3.01 -0.11 -0.14", "O 122 (In3Ga) 3.03 0.08 -0.29", "O 90 (In2GaZn) 3.04 -0.03 -0.17", "O 159 (In2Ga2) 3.16 0.51 0.06", "O 148 (In3) 3.19 -0.68 -0.11", "O 82 (InZn3) 3.21 -0.32 -0.27", "O 136 (Ga2Zn) 3.24 -0.13 0.10", "O 72 (In2Ga) 3.28 0.13 0.06", "In 18 (5 O) 3.32 -0.01 0.10", "Zn 70 (4 O) 3.36 -0.29 -0.10", "Zn 61 (4 O, was 3 O) 3.43 -0.48 -1.18", "O 155 (InGaZn) 3.48 0.11 0.08", "Ga 45 (4 O) 3.48 -0.04 -0.04", "Ga 31 (4 O) 3.62 -0.09 0.01", "O 93 (GaZn3) 3.63 0.69 0.41", "O 165 (InZn3) 3.70 -0.08 -0.48", "Zn 66 (4 O) 3.72 0.28 -0.06", "Zn 68 (4 O) 3.80 0.06 0.05", "In 6 (6 O) 3.83 -0.19 -0.11", "In 16 (4 O) 3.87 0.11 -0.10", "O 154 (InGaZn) 3.92 -0.44 -0.03", "Zn 57 (4 O) 3.95 0.43 0.25", "In 7 (5 O, was 6 O) 3.96 0.10 -0.19"]}, "initial-state_shifts_in_r²SCAN_of_the_cell's_95_O": {"mean_change_from_the_perfect_film_of_the_19_within_4_Å_eV": -0.14, "greatest_eV": {"here": 0.73, "at_the_same_sites_in_the_perfect_film": 0.85}, "number_over_+0.8_eV": {"here": 0, "at_the_same_sites_in_the_perfect_film": 1}}, "rough_addition_to_the_shifts_beside_the_defect_if_it_were_alone,_with_no_background_or_free_carriers,_as_a_point_charge_in_the_film's_calculated_static_permittivity_eV": -0.21, "mean_seconds_for_one_hole_on_16_vCPUs,_with_the_last_two_starting_from_r²SCAN's_orbitals": {"the start in PBEsol": 337, "r²SCAN": 470, "LAK": 529, "HSE06": 2806}, "run_times": ["r²SCAN ground state, with core levels and field gradients, in VASP, 2 runs (168 atoms): 670 to 720 s each on 16 vCPUs (AMD EPYC, Intel Xeon).", "single points with a core hole in r²SCAN, then LAK, then HSE06, in VASP, 3 runs (168 atoms): 3,432 to 4,693 s each on 16 vCPUs (AMD EPYC, Intel Xeon).", "LAK ground state, with core levels and field gradients, in VASP (168 atoms): 790 s on 16 vCPUs (Intel Xeon).", "HSE06 ground state, with core levels and field gradients, in VASP (168 atoms): 2,958 s on 16 vCPUs (Intel Xeon)."]}